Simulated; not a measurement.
{"formula": "ZnGa4Al4", "space_group": "I4/mmm", "property": "orbital make-up of the electronic states", "method": {"name": "r²SCAN, with Löwdin's projections of the states", "program": "our DFT code", "known_error": "In our tests on 61 crystals, our DFT code and VASP agreed within 0.05 eV on a centre and 1 point on a share nine times in ten, but another choice of orbitals often changes a share by 10 to 60% of itself, and typically moves a centre by 0.1 eV, or by 0.3 for an early metal's d and 0.7 for a metal's p."}, "notes": ["Our DFT code projects the states on free atoms' orbitals, made orthogonal by Löwdin's method, and our own script averages over energy, so counts and shares are approximate.", "A shell's centre is the mean energy of the middle 80% of its filled states, over all its element's atoms, and its marks are the means around their 10% and 90% points. Its count includes its share of the bonds, so a formally empty shell has one too.", "In our tests against measurement (in arXiv:1505.05245 and arXiv:2007.11150), r²SCAN put the d states of Zn and Cd 1.6 to 3.2 eV too high.", "Energies are from the Fermi level, and states are counted down to −17 eV. A shell may have gaps between its marks, so its centre is a mean and needn't be a level. Weight in a distant band can pull a mark far out, and the centre too.", "Densities of states are of both spins, and are converged to about 5%, except beside narrow peaks and in dips. Those at the Fermi level are averaged over about 0.1 eV, so beside a steep edge they take in its tail.", "The rest of the states lies in shells that aren't named, such as most elements' outer s, or in no orbital, as between the atoms. Most metals' empty p shells aren't projected on, so their neighbours' counts and shares take in part of that weight."], "structure": {"cell": {"a": 8.637, "c": 3.942}, "sites": [["Zn", "2a", 0, 0, 0], ["Ga", "8h", 0.3348, 0.3348, 0], ["Al", "8i", 0.334, 0, 0]], "relaxed_in": "r²SCAN", "starting_structure": "a calculated one from the Alexandria database"}, "values": {"filled_shells": {"Zn 3d": {"electrons_per_atom": 9.9, "centre_eV": -7.92, "lower_mark_eV": -8.2, "upper_mark_eV": -7.5}, "Ga 4s": {"electrons_per_atom": 1.2, "centre_eV": -5.71, "lower_mark_eV": -10.5, "upper_mark_eV": -1.0}, "Ga 4p": {"electrons_per_atom": 2.1, "centre_eV": -4.51, "lower_mark_eV": -9.3, "upper_mark_eV": -0.9}, "Al 3p": {"electrons_per_atom": 2.0, "centre_eV": -4.82, "lower_mark_eV": -9.7, "upper_mark_eV": -0.9}}, "states_at_the_fermi_level_per_eV_per_atom": 0.36, "mean_states_per_eV_per_atom_in_ranges_from_the_fermi_level": {"−1.5 to 0 eV": 0.33, "−0.3 to 0 eV": 0.33, "0 to 0.3 eV": 0.36, "0 to 1.5 eV": 0.37}, "shares_at_the_fermi_level_percent": {"Ga 4p": 31, "Al 3p": 27, "Ga 4s": 16, "the rest": 25}, "states_at_the_fermi_level_per_eV_per_atom_of_its_element": {"Zn 3d": 0.016, "Ga 4s": 0.13, "Ga 4p": 0.25, "Al 3p": 0.22}}, "ground_state": {"method": "r²SCAN", "program": "our DFT code", "energy_above_hull_meV_per_atom": 96, "magnetic_order": "none"}, "notes_on_the_results": {"notes": ["Within 1.5 eV of the Fermi level the density of states, per eV and atom and averaged over about 0.1 eV, is highest (0.39) at +1.45 eV. Within 1.5 eV of the Fermi level it is lowest (0.32) at −0.25 eV."]}, "run_times": {"this_property": ["Our DFT code, r²SCAN single point with density of states (9 atoms, 10×10×10 k-mesh, 18×18×18 k-mesh for the density of states): 25 s on 16 vCPUs (AMD EPYC)."]}}